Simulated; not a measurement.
{"series": "The electrode's outermost Ti site at interface 1, in a stack of amorphous HfO₂ and amorphous SiO₂ between TiN(001) electrodes with 1.7 more O per nm², by what takes it", "what_changes": "what takes it", "about": "These values are gathered from the members' own records, and the series may have further members that aren't given here. A pair of members is compared in the methods that have both. The methods disagree on it if two put it in opposite orders, each by more than any stated margin, and it's otherwise too close to tell if one is within that margin. Signs are counted likewise. A percentage is null where the mean size is within the margin. Agreement between methods doesn't show that they're right.", "quantities": [{"quantity": "the formation energy at the electrode's Fermi level, with atoms from their elements, in eV", "methods_and_checks": ["Plane-wave PAW DFT, with waves that fade out about a cutoff of 510 eV and end at 561, a shifted 2×2×1 k-mesh and 0.2 eV of Gaussian smearing, extrapolated to none. The meta-GGA r²SCAN relaxed all the atoms, and so did the screened hybrid HSE06 for a defect that was put over 3.5 Å into the oxide. The other values, with the meta-GGA LAK's and the GGA PBEsol's, are single points on r²SCAN's structures. Each functional's last run had a search for lower electronic states, and a free spin unless a note says otherwise. A hybrid gives the oxide the widest gap of these, and is the least suited to the metal. Against 10 measured barriers for electrons, in stacks with stoichiometric interfaces, HSE06 was 1.34 eV off on average (42% of their size), mostly too low. That failed our check, as it did no better between like cases than predicting no change. Against 8 measured barriers for electrons, in stacks with oxidised interfaces, HSE06 was 0.80 eV off on average (25% of their size), mostly too low. That failed our check, as it did no better between like cases than predicting no change. A defect's shift of the barrier had the measured sign in 9 of 9 cases in HSE06, as a median over sites, though 7 of those medians were under 0.1 eV. No formation energy or size of a shift was checked. The cell is neutral, so any charge on the defect comes from the electrodes, whose Fermi level sets it. Every value is for this cell's 8.6 × 10¹³ defects per cm², with no correction to a lone defect. Inside the oxide that density favours smaller charges, lowers a positive defect's levels and raises a negative one's. No value has vibrations or temperature. The clean stack has fields of its own, which a charged defect feels: its bands fall towards the boundary between the oxides from both sides, by about 1.2 eV through the SiO₂. The site lies in the electrode's outer plane at interface 1, where Ti118 had five N and one O."], "members": [{"member": "Al", "HSE06": 1.39, "LAK": 1.41, "r²SCAN": 1.44, "PBEsol": 1.57}, {"member": "La", "HSE06": 3.03, "LAK": 3.32, "r²SCAN": 3.04, "PBEsol": 2.77}, {"member": "Si", "HSE06": 3.52, "LAK": 3.76, "r²SCAN": 3.62, "PBEsol": 3.21}, {"member": "a vacancy", "HSE06": 3.63, "LAK": 3.22, "r²SCAN": 3.85, "PBEsol": 4.35}], "agreement": {"margin": 0.05, "all methods": {"on_each_member's_sign": {"agree": 4, "disagree": 0}, "on_each_pair's_order": {"agree": 4, "disagree": 2}}, "LAK against HSE06": {"on_each_member's_sign": {"agree": 4, "disagree": 0}, "on_each_pair's_order": {"agree": 4, "disagree": 2}, "mean_difference": 0.035, "mean_absolute_difference_as_percent_of_the_mean_size": 8.3, "mean_absolute_difference_in_changes_between_members_as_percent_of_their_mean_size": 32.2}, "r²SCAN against HSE06": {"on_each_member's_sign": {"agree": 4, "disagree": 0}, "on_each_pair's_order": {"agree": 6, "disagree": 0}, "mean_difference": 0.095, "mean_absolute_difference_as_percent_of_the_mean_size": 3.3, "mean_absolute_difference_in_changes_between_members_as_percent_of_their_mean_size": 9.4}, "PBEsol against HSE06": {"on_each_member's_sign": {"agree": 4, "disagree": 0}, "on_each_pair's_order": {"agree": 6, "disagree": 0}, "mean_difference": 0.0825, "mean_absolute_difference_as_percent_of_the_mean_size": 12.7, "mean_absolute_difference_in_changes_between_members_as_percent_of_their_mean_size": 49.0}}}, {"quantity": "the shift of the electron barrier at the nearer interface, in eV", "methods_and_checks": ["Plane-wave PAW DFT, with waves that fade out about a cutoff of 510 eV and end at 561, a shifted 2×2×1 k-mesh and 0.2 eV of Gaussian smearing, extrapolated to none. The meta-GGA r²SCAN relaxed all the atoms, and so did the screened hybrid HSE06 for a defect that was put over 3.5 Å into the oxide. The other values, with the meta-GGA LAK's and the GGA PBEsol's, are single points on r²SCAN's structures. Each functional's last run had a search for lower electronic states, and a free spin unless a note says otherwise. A hybrid gives the oxide the widest gap of these, and is the least suited to the metal. Against 10 measured barriers for electrons, in stacks with stoichiometric interfaces, HSE06 was 1.34 eV off on average (42% of their size), mostly too low. That failed our check, as it did no better between like cases than predicting no change. Against 8 measured barriers for electrons, in stacks with oxidised interfaces, HSE06 was 0.80 eV off on average (25% of their size), mostly too low. That failed our check, as it did no better between like cases than predicting no change. A defect's shift of the barrier had the measured sign in 9 of 9 cases in HSE06, as a median over sites, though 7 of those medians were under 0.1 eV. No formation energy or size of a shift was checked. The cell is neutral, so any charge on the defect comes from the electrodes, whose Fermi level sets it. Every value is for this cell's 8.6 × 10¹³ defects per cm², with no correction to a lone defect. Inside the oxide that density favours smaller charges, lowers a positive defect's levels and raises a negative one's. No value has vibrations or temperature. The clean stack has fields of its own, which a charged defect feels: its bands fall towards the boundary between the oxides from both sides, by about 1.2 eV through the SiO₂. The site lies in the electrode's outer plane at interface 1, where Ti118 had five N and one O."], "members": [{"member": "Al", "HSE06": -0.05, "LAK": -0.04, "r²SCAN": -0.04, "PBEsol": -0.04}, {"member": "La", "HSE06": -0.09, "LAK": -0.09, "r²SCAN": -0.08, "PBEsol": -0.07}, {"member": "Si", "HSE06": -0.1, "LAK": -0.1, "r²SCAN": -0.09, "PBEsol": -0.09}, {"member": "a vacancy", "HSE06": 0.3, "LAK": 0.3, "r²SCAN": 0.29, "PBEsol": 0.26}], "agreement": {"margin": 0.02, "all methods": {"on_each_member's_sign": {"agree": 4, "disagree": 0}, "on_each_pair's_order": {"agree": 5, "disagree": 0, "too_close_to_tell": 1}}, "LAK against HSE06": {"on_each_member's_sign": {"agree": 4, "disagree": 0}, "on_each_pair's_order": {"agree": 5, "disagree": 0, "too_close_to_tell": 1}, "mean_difference": 0.0025, "mean_absolute_difference_as_percent_of_the_mean_size": 1.9, "mean_absolute_difference_in_changes_between_members_as_percent_of_their_mean_size": 2.4}, "r²SCAN against HSE06": {"on_each_member's_sign": {"agree": 4, "disagree": 0}, "on_each_pair's_order": {"agree": 5, "disagree": 0, "too_close_to_tell": 1}, "mean_difference": 0.005, "mean_absolute_difference_as_percent_of_the_mean_size": 7.4, "mean_absolute_difference_in_changes_between_members_as_percent_of_their_mean_size": 4.8}, "PBEsol against HSE06": {"on_each_member's_sign": {"agree": 4, "disagree": 0}, "on_each_pair's_order": {"agree": 5, "disagree": 0, "too_close_to_tell": 1}, "mean_difference": 0.0, "mean_absolute_difference_as_percent_of_the_mean_size": 14.8, "mean_absolute_difference_in_changes_between_members_as_percent_of_their_mean_size": 14.5}}}]}